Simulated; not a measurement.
{"formula": "Cu2ZnSnSe4", "space_group": "I-42m", "property": "the electronic and static permittivities, Born charges and optical vibrations at Γ", "method": {"name": "the dielectric response, starting from the crystal as relaxed in r²SCAN0", "program": "our DFT code", "as_run": ["Our DFT code calculated the response to a field and the vibrations at Γ by perturbation theory in r²SCAN0, for the relaxed crystal. The force constants come from a coarser k-mesh than usual, on which soft polar vibrations come out too soft."], "in_general": "Perturbation theory gives the electronic permittivity and, except in most magnets, the Born charges. Where it can't take the ground state's functional, another stands in. Harmonic vibrations give the ions' part. Against measurements, r²SCAN's electronic permittivity was typically 5% off (HSE06's 2%), at worst 31% high or 66% low, and the top frequency 3%. Across 120 crystals, r²SCAN's static permittivity was typically 4% off below 20, and 21% above. Our DFT code gives the electrons' response and force constants. A repeat uses VASP. Our own scripts take slopes where runs give only forces or Berry phases, impose symmetry and sum rules, find the modes, and apply Gonze and Lee's formulas."}, "caution": "Some of these results are doubtful; see the notes after them.", "structure": {"cell": {"a": 5.669, "c": 11.457}, "sites": [["Cu", "4d", 0, 0.5, 0.25], ["Zn", "2a", 0, 0, 0], ["Sn", "2b", 0, 0, 0.5], ["Se", "8i", 0.2439, 0.2439, 0.1311]], "relaxed_in": "r²SCAN0", "starting_structure": "a calculated one from the Materials Project"}, "values": {"electronic_permittivity": null, "static_permittivity": null, "refractive_index": null, "birefringence": null, "lowest_optical_vibration_at_Γ_in_cm⁻¹": null, "highest_vibration_at_Γ_without_the_longitudinal_shift_in_cm⁻¹": null, "highest_vibration_at_Γ_with_the_longitudinal_shift_in_cm⁻¹": null}, "notes_on_the_results": {"notes": ["Our DFT code calculated the response to a field and the vibrations at Γ by perturbation theory in r²SCAN0, for the relaxed crystal. The force constants come from a coarser k-mesh than usual, on which soft polar vibrations come out too soft.", "This tool's values are printed only as calculated, and are too unsure to count as results. The response to a field didn't converge with the k-points of our usual mesh, nor with those of a finer one.", "Electronic permittivity ε∞, with the ions held: 7.08 in the plane of a and b and 7.53 along c, with a mean of 7.23. Well below the gap and above the vibrations, the mean gives a refractive index of 2.689, and the birefringence is 0.083, with the higher index for a field along c.", "Born charges in e, as means over directions: Cu +0.96, Zn +2.17 (principal values +1.73, +2.40 and +2.40), Sn +2.97, Se −1.77 (principal values −2.39, −1.64 and −1.27).", "Static permittivity, with the ions free and the cell held: 9.90 in the plane of a and b and 9.24 along c, with a mean of 9.68. Of the 2.45 that the ions add to the mean, 0.80 comes from the vibration at 178 cm⁻¹ (kinetic energy 53% Se and 42% Cu), 0.47 from that at 198 cm⁻¹ (61% Se and 34% Zn) and 0.41 from that at 234 cm⁻¹ (59% Se and 41% Sn). The lowest vibration that adds 0.1 or more is at 60 cm⁻¹ (36% Cu, 35% Se, 15% Zn and 13% Sn), and adds 0.16. The polar vibrations' mean frequency, weighted by what each adds and taken over inverse squares, is 152 cm⁻¹.", "Optical vibrations at Γ, without the longitudinal shift, in cm⁻¹: 60* (×2), 68, 83*, 89* (×2), 142*, 150* (×2), 169, 178* (×2), 185, 198* (×2), 201, 203, 223*, 234* (×2), 246*. Those marked * are infrared-active. The lowest one's kinetic energy is 36% Cu, 35% Se, 15% Zn and 13% Sn, and the highest one's 55% Se and 44% Sn. With the field that a long polar wave brings, the highest frequency in any direction is 259 cm⁻¹, and that vibration's kinetic energy is 47% Se and 43% Sn."], "on_the_method": {"caveats": ["This tool's values are printed only as calculated, and are too unsure to count as results.", "This is the stannite ordering. Neutron studies find the kesterite ordering, with Cu and Zn partly mixed."]}}, "run_times": {"this_calculation": ["Our DFT code, r²SCAN0 DFPT Γ-point phonons with their ground state (8 atoms, 32 k-points): 17 min on 16 vCPUs (Intel Xeon).", "Our DFT code, r²SCAN0 single point (8 atoms, 75 k-points): 34 s on 16 vCPUs (AMD EPYC).", "Our DFT code, r²SCAN0 DFPT permittivity and Born charges with their ground state, 2 runs (8 atoms): 5.0 min (75 k-points) and 30 min (6×6×6 k-mesh) on 32 vCPUs (AMD EPYC).", "Together these used 23 vCPU-hours."]}}